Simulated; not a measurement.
{"formula": "SrFe2PN", "space_group": "Cmcm", "property": "plasma frequency and Fermi velocity", "method": {"name": "r²SCAN", "program": "The DFT code and BoltzTraP2 26.3.1", "known_error": "In our tests on 28 metals, its plasma frequencies missed the measured ones by 13% in the median and were mostly too high, most of all in the magnets Fe and FeSn, at 1.7 and 2.6 times the measured."}, "notes": ["BoltzTraP2 interpolated the bands from 2178 irreducible k-points. The sums over the Fermi surface are at 300 K, without spin–orbit coupling. The plasma frequency is Drude's, unscreened. All electrons are taken to have one mean free path λ, which isn't calculated. Correlations that make electrons heavier are left out.", "These are the figures of the magnetic order that is given, and can change much with that order.", "The remaining notes are on the crystal's structure and ground state.", "r²SCAN can give a metal moments that are too large, or that the real one lacks, and can choose the wrong order.", "r²SCAN puts the magnetic metals Cr, Fe and Co too low in energy beside many of their compounds, so this crystal's energy above the hull may be too high."], "caution": "Some of these results are doubtful; see the notes after them.", "values": {"plasma_frequency_eV": 0.82, "rms_fermi_velocity_1e5_m_per_s": 1.84, "resistivity_times_mean_free_path_1e-16_ohm_m2": 159, "lowest_plasma_frequency_eV": 0.52, "highest_plasma_frequency_eV": 1.08, "resistivity_times_mean_free_path_along_best_axis_1e-16_ohm_m2": 114, "resistivity_times_mean_free_path_along_worst_axis_1e-16_ohm_m2": 241}, "structure": {"cell": {"a": 3.721, "b": 10.905, "c": 7.142}, "sites": [["Sr", "4c", 0, 0.4577, 0.25], ["Fe", "8f", 0, 0.1666, 0.0522], ["P", "4c", 0, 0.7317, 0.25], ["N", "4a", 0, 0, 0]], "relaxed_in": "r²SCAN", "starting_structure": "a calculated one from the Alexandria database"}, "ground_state": {"method": "r²SCAN", "program": "dft", "energy_above_hull_meV_per_atom": 45, "magnetic_order": "antiferromagnetic"}, "notes_on_the_results": {"notes": ["The plasma frequency is 1.08 eV along a, 0.75 along c and 0.52 along b, with a root mean square of 0.82. On their own k-mesh, these sums have 0.11 states per eV and atom at the Fermi level.", "The resistivity times λ is 114 × 10⁻¹⁶ Ω m² along a, 170 along c and 241 along b, with a harmonic mean of 159.", "In this method it has few carriers, whose number rests on a slight overlap of the bands, so these figures are only rough.", "The remaining notes are on the crystal's structure and ground state.", "The ground state's bands, in r²SCAN, touch or overlap only slightly, and that functional can close a real gap."]}, "run_times": {"this_property": ["r²SCAN single point with band energies, 14 runs (20 atoms, 300 k-points, spin-polarised): from 34 s (bands at 140 k-points) to 69 s (bands at 320 k-points) on 16 vCPUs (AMD EPYC), summing to 11 min.", "BoltzTraP2, band interpolation and Boltzmann transport, 5 runs (20 atoms, 8 bands): from 3 s (60 irreducible k-points) to 32 s (2,178 irreducible k-points) on 4 vCPUs (AMD EPYC), summing to 48 s.", "Together these used 3.1 vCPU-hours."]}}